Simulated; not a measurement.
{"formula": "BiOBr", "space_group": "P4/nmm", "property": "the electronic and static permittivities, Born charges and optical vibrations at Γ", "method": {"name": "the dielectric response, starting from the crystal as relaxed in r²SCAN", "program": "our DFT code", "run_in": "r²SCAN", "as_run": ["Our DFT code calculated the response to a field and the vibrations at Γ by perturbation theory in r²SCAN, for the relaxed crystal."], "by_quantity": ["birefringence: r²SCAN, of the electrons alone, at long wavelengths; in size", "refractive index: r²SCAN, of the electrons alone, at long wavelengths"], "in_general": "Perturbation theory gives the electronic permittivity and, except in most magnets, the Born charges. Where it can't take the ground state's functional, another stands in. Harmonic vibrations give the ions' part. Against measurements, r²SCAN's electronic permittivity was typically 5% off (HSE06's 2%), at worst 31% high or 66% low, and the top frequency 3%. Across 120 crystals, r²SCAN's static permittivity was typically 4% off below 20, and 21% above. Our DFT code gives the electrons' response and force constants. A repeat uses VASP. Our own scripts take slopes where runs give only forces or Berry phases, impose symmetry and sum rules, find the modes, and apply Gonze and Lee's formulas."}, "notes": ["Our DFT code calculated the response to a field and the vibrations at Γ by perturbation theory in r²SCAN, for the relaxed crystal."], "values": {"electronic_permittivity": 5.69, "static_permittivity": 52.4, "refractive_index": 2.386, "birefringence": 0.426, "lowest_optical_vibration_at_Γ_in_cm⁻¹": 53, "highest_vibration_at_Γ_without_the_longitudinal_shift_in_cm⁻¹": 476, "highest_vibration_at_Γ_with_the_longitudinal_shift_in_cm⁻¹": 522}, "structure": {"origin_choice": 2, "cell": {"a": 3.925, "c": 8.542}, "sites": [["Bi", "2c", 0.25, 0.25, 0.146], ["O", "2a", 0.75, 0.25, 0], ["Br", "2c", 0.25, 0.25, 0.6687]], "relaxed_in": "r²SCAN", "starting_structure": "a measured one from the Crystallography Open Database"}, "notes_on_the_results": {"notes": ["Electronic permittivity ε∞, with the ions held: 6.35 in the plane of a and b and 4.38 along c, with a mean of 5.69. Well below the gap and above the vibrations, the mean gives a refractive index of 2.386, and the birefringence is 0.426, with the lower index for a field along c.", "Born charges in e, as means over directions: Bi +4.77 (principal values +2.99, +5.66 and +5.66), O −3.01 (principal values −3.54, −3.54 and −1.96), Br −1.76 (principal values −2.12, −2.12 and −1.03).", "Static permittivity, with the ions free and the cell held: 74.9 in the plane of a and b and 7.27 along c, with a mean of 52.4. Of the 46.7 that the ions add to the mean, 40.3 comes from the vibration at 53 cm⁻¹ (kinetic energy 70% Br and 29% Bi) and 5.41 from that at 265 cm⁻¹ (94% O). The polar vibrations' mean frequency, weighted by what each adds and taken over inverse squares, is 57 cm⁻¹.", "Optical vibrations at Γ, without the longitudinal shift, in cm⁻¹: 53* (×2), 62 (×2), 78 (×2), 107*, 107, 164, 265* (×2), 383, 430 (×2), 476*. Those marked * are infrared-active. The lowest one's kinetic energy is 70% Br and 29% Bi, and the highest one's 94% O. With the field that a long polar wave brings, the highest frequency in any direction is 522 cm⁻¹."]}, "run_times": {"this_calculation": ["Our DFT code, r²SCAN DFPT Γ-point phonons, permittivity and Born charges with their ground state (6 atoms, 100 k-points, further k-points of its own for the field's response): 24 s on 4 vCPUs (AMD EPYC).", "Our DFT code, r²SCAN DFPT Γ-point phonons with their ground state (6 atoms, 432 k-points): 17 s on 16 vCPUs (AMD EPYC).", "Together these used 6.1 vCPU-minutes."]}}